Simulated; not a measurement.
{"title": "On NiCl₂(10-14), Hacnac hands one acnac to one Ni atom, and leaves with one of the surface's halogen atoms", "sort": "barrier of a ligand exchange", "process": "A model of a step in thermal atomic layer etching. Materials and reagents are varied systematically, so this pair needn't be a known or workable etch.", "equation": "Cl* + Hacnac → acnac* + HCl", "notation": "A star marks what is bound to the surface. Each gas is the one written molecule, though some would condense or form dimers, as those of Al and Ga do strongly. acnac is 4-iminopent-2-en-2-olate.", "surface": "NiCl₂(10-14). The reacting atom is one of the top Ni atoms, chosen for its low coordination. It starts with 5 Cl as neighbours, of which no Cl is terminal. Only paths that hand the ligand to that atom were searched.", "series": [{"series": "On chlorides, heavier halides and chlorinated surfaces, Hacnac hands one acnac to a metal atom, and leaves with one of the surface's halogen atoms", "what_changes": "the surface", "here": "NiCl₂(10-14)"}, {"series": "On the (10-14) face of a dichloride of the CdCl₂ type, Hacnac hands one acnac to a metal atom, and leaves with one of the surface's halogen atoms", "what_changes": "the compound", "here": "NiCl₂"}, {"series": "On NiCl₂(10-14), HL hands one L to one Ni atom, and leaves with one of the surface's halogen atoms", "what_changes": "the ligand L", "here": "acnac"}], "method": {"slab": "The slab was cut from the crystal, at r²SCAN+rVV10's lattice, as a stoichiometric and nonpolar one whose ending the learned potential PET-MAD chose. Both its sides were relaxed in r²SCAN+rVV10 before its lowest atoms were held. Its ions start in high spin, all parallel. The searches for lower electronic states keep that order, and no Hubbard U is used. For this record DFT relaxed all but the 18 held atoms of the slab's 72 (Ni₂₄Cl₄₈), in a periodic cell of 12.48 by 12.48 Å at 112° (1.44 nm²) that is 27.5 Å high.", "dft": "Plane-wave PAW DFT, with a cutoff of 540 eV (around which the plane waves fade out), the Γ point alone, Gaussian smearing of 0.02 eV and a dipole correction. Each gas is one molecule in a box, at the same cutoff. Structures were converged on r²SCAN+rVV10's own forces, to 0.03 eV/Å unless a doubt says otherwise, by our optimiser, in which a learned potential only chooses the next point. Each energy is then a single point with a search for lower electronic states, magnetic ones included. The values in HSE06-D3(BJ), rev-vdW-DF2, RPBE and ωB97M-V are such single points on r²SCAN+rVV10's structures, and not those methods' own minima or saddles. RPBE has no dispersion term, so can put a state that dispersion binds, as it does a large adsorbed molecule, far too high.", "search": "Paths were searched with the potential PET-MAD (PET-MAD-S 1.6, learned from r²SCAN without spin), with D3(BJ) added. From 32 choices of reacting atoms it relaxed 288 poses with the bonds half made, tried to climb from 48 of them to saddles, and drove the bonds from 30 other starts, and found 19 paths, repeats included. The choices were of these sorts: H goes to a bridging Cl of the same Ni atom; H goes to a bridging Cl that isn't bonded to that Ni atom. 3 of the lowest paths were then tried in the DFT run that was kept. A path, or another reaction altogether, may exist. Where a path's products lie above its saddle, it was ranked mostly by their energy in the potential. That potential was shown Mg in place of Ni, and Zn for the reacting atom.", "warnings": "The optimiser's points go through the program's interface for dynamics, which can warn of a trajectory's energy whenever the search jumps to an unrelated structure. A real change of electronic state at a given structure shows against its single point, and is then listed as a doubt."}, "known_errors": ["This sort missed our check against the temperatures at which chlorosilanes begin to exchange Cl for F on fluoride powders, which tests only an order. Over 14 cases, the path's highest point over the free reagent in r²SCAN+rVV10 put 16 of 22 like pairs (73%) in the measured order, where the mark was 75% and chance gives 50%. No other reagent or sort of surface was tested. Si(CH₃)₄, which doesn't react, lay above SiCl₄ on 5 of the 5 fluorides that have both values, where the mark was 5 of 6. No single step's measured barrier was found.", "A search with twice the effort and another seed led DFT to a highest saddle or a product over 0.1 eV lower in 8 of 28 repeated cases (by up to 1.19 eV), and to another sort of outcome in 3. On bare oxides alone, it found a lower one in 4 of 7. A finer k-mesh changed 14 cases' energies by 0.003 eV on average (0.4% of their mean size), and by at most 0.01.", "Molecules and crystals passed our check of the changes between like cases, against measured or tabulated enthalpies, which include the vibrations that these energies lack. r²SCAN+rVV10's mean errors, with their shares of the enthalpies' mean size, were 0.17 eV (5%) for 19 sublimations of halides, 0.10 eV (9%) for 13 gaseous dimers and adducts, 0.31 eV (33%) for 9 gas reactions that each exchange two to four F for Cl (half of it from InF₃ alone) and 0.33 eV (35%) for 4 reactions that form gaseous acetylacetonates. In the first two groups its values mostly lie above the enthalpies. On r²SCAN+rVV10's structures the four shares were 4, 8, 50 and 52% in HSE06-D3(BJ); 11, 10, 39 and 46% in rev-vdW-DF2; 43, 42, 41 and 53% in RPBE; 4, 5, 35 and 24% in ωB97M-V.", "Energies are electronic ones, extrapolated to no smearing, with no zero-point, thermal or entropy terms and no spin–orbit coupling. They hold for this slab and coverage, and the slab's size wasn't varied for this case.", "No deeper bound state was searched for in this case."], "reacting_bonds": {"where_the_product's_search_began": "H goes to a bridging Cl of the same Ni atom", "bonds_to_form": ["O74–Ni23", "H73–Cl66"], "bonds_to_break": ["H73–N80"], "bonds_free_to_break_or_stay": ["Cl66–Ni22", "Cl66–Ni23"]}, "outcome": "No path for this step was found, so the barrier is unknown. The search ended thus: “The search hadn't ended after 540 DFT calculations.” The product is the lowest that a separate search with the potential found, relaxed by DFT.", "values": [{"quantity": "barrier", "definition": "No path was found.", "eV": null}, {"quantity": "adsorption energy", "definition": "The energy of the adsorbed complex less that of the reactants apart. It's negative where the gas binds, before it reacts. Only places near the reacting sites were searched.", "eV": {"r²SCAN+rVV10": -1.48, "HSE06-D3(BJ)": -1.34, "rev-vdW-DF2": -1.24, "RPBE": -0.15, "ωB97M-V": -1.53}, "agreement": "The slab's 4 methods with dispersion agree on the sign, and span 0.29 eV, or 20% of r²SCAN+rVV10's value. RPBE, without dispersion, has the same sign as r²SCAN+rVV10."}, {"quantity": "reaction energy", "definition": "The energy of the products apart less that of the reactants apart. It's negative where the step releases energy.", "eV": {"HSE06-D3(BJ)": 0.29, "rev-vdW-DF2": 0.28, "RPBE": 0.84, "ωB97M-V": 0.11}}, {"quantity": "reaction energy once the surface has settled", "definition": "The same equation's energy, with the surface after in the lowest form that a separate search found for the ligand on that atom. It was relaxed by DFT, at a cutoff of 570 eV throughout, and no path to it was calculated. This record's doubts don't cover that form.", "eV": {"r²SCAN+rVV10": 0.0, "rev-vdW-DF2": 0.02, "RPBE": 0.85, "HSE06-D3(BJ)": 0.23, "ωB97M-V": 0.02}, "agreement": "The slab's 4 methods with dispersion span 0.23 eV."}], "notes": ["DFT also converged a saddle of a proposed path, at +0.45 eV from the reactants apart, which isn't on the path that is given."], "states": {"about": "All of these are r²SCAN+rVV10's, unless a key names another method. An atom's number is its place in the cell, and a bonded neighbour is any atom within about 1.3 times the sum of the covalent radii, which at a saddle can be a mere contact. Energies count from the surface before the step, with any arriving gas far away. Stiff vibrations are the harmonic ones above 1300 cm⁻¹, of the atoms around the reacting bonds alone. Atoms' moments are Hirshfeld's. A slab's gap and edges are those of the whole thin slab at its k-points, surface states and underside included, so they aren't the material's own. Where a molecule has no bound empty level, its LUMO is a state of its box. The dipole is the whole cell's, and is positive where its positive end is on top.", "in_order": [{"state": "the surface before the step", "is": "a minimum", "lengths_Å": {"Cl66–Ni22": 2.3, "Cl66–Ni23": 2.3}, "bonded_neighbours_Å": {"Ni22": "Cl66 2.30, Cl65 2.30, Cl46 2.32, Cl55 2.41, Cl57 2.41", "Ni23": "Cl66 2.30, Cl61 2.30, Cl48 2.32, Cl57 2.41, Cl58 2.41", "Cl66": "Ni23 2.30, Ni22 2.30"}, "bader_charges_e": {"Ni22": 1.11, "Ni23": 1.11, "Cl66": -0.57}, "moments_muB": {"cell": 48.0, "Ni23": 1.62}, "gap_eV": {"r²SCAN+rVV10": 1.77, "HSE06-D3(BJ)": 3.66}, "band_edges_from_the_vacuum_eV": {"r²SCAN+rVV10": {"highest_filled": -6.74, "lowest_empty": -4.97}, "HSE06-D3(BJ)": {"highest_filled": -7.54, "lowest_empty": -3.88}}, "dipole_e_Å": 0.0}, {"state": "the arriving gas", "is": "a molecule of C₅H₉NO", "lengths_Å": {"H73–N80": 1.02}, "stiff_vibrations_per_cm": [1363, 1412, 1581, 1624, 3352, 3684], "bonded_neighbours_Å": {"H73": "N80 1.02", "O74": "C75 1.24", "N80": "H88 1.00, H73 1.02, C78 1.34"}, "bader_charges_e": {"H73": 0.51, "O74": -1.21, "N80": -1.27}, "homo_lumo_gap_eV": {"r²SCAN+rVV10": 3.9, "HSE06-D3(BJ)": 4.72}}, {"state": "the adsorbed complex", "is": "a minimum off the path, the lowest that was found with the gas whole, which may lie at another site", "energy_eV": -1.48, "lengths_Å": {"H73–N80": 1.01, "O74–Ni22": 2.09, "N80–Ni20": 2.24}, "stiff_vibrations_per_cm": [1306, 1413, 1553, 1607, 3369, 3535], "bonded_neighbours_Å": {"Ni20": "N80 2.24, Cl65 2.34, Cl64 2.37, Cl55 2.40, Cl42 2.41, Cl52 2.44", "Ni22": "O74 2.09, Cl66 2.34, Cl65 2.34, Cl57 2.44, Cl46 2.45, Cl55 2.45", "H73": "N80 1.01", "O74": "C75 1.25, Ni22 2.09", "N80": "H73 1.01, H88 1.02, C78 1.38, Ni20 2.24"}, "bader_charges_e": {"Ni20": 1.12, "Ni22": 1.18, "H73": 0.43, "O74": -1.23, "N80": -1.22, "sum over the atoms from the gas": 0.13}, "moments_muB": {"cell": 48.0, "Ni23": 1.62}, "gap_eV": {"r²SCAN+rVV10": 1.62, "HSE06-D3(BJ)": 3.49}, "dipole_e_Å": 0.96, "other_bonds_since_the_reactants": "Ni20–N80 and Ni22–O74 formed"}, {"state": "the surface after the step", "is": "a minimum", "lengths_Å": {"O74–Ni23": 2.05}, "stiff_vibrations_per_cm": [1324, 1402, 1594, 3510], "bonded_neighbours_Å": {"Ni22": "N80 1.95, O74 2.08, Cl65 2.41, Cl57 2.44, Cl55 2.47, Cl46 2.50", "Ni23": "O74 2.05, Cl61 2.32, Cl48 2.33, Cl57 2.36, Cl58 2.43", "O74": "C75 1.32, Ni23 2.05, Ni22 2.08", "N80": "H88 1.01, C78 1.30, Ni22 1.95"}, "bader_charges_e": {"Ni22": 1.19, "Ni23": 1.16, "O74": -1.22, "N80": -1.25}, "moments_muB": {"cell": 48.0, "Ni23": 1.64}, "gap_eV": {"r²SCAN+rVV10": 1.21, "HSE06-D3(BJ)": 2.84}, "band_edges_from_the_vacuum_eV": {"r²SCAN+rVV10": {"highest_filled": -5.37, "lowest_empty": -4.15}, "HSE06-D3(BJ)": {"highest_filled": -5.92, "lowest_empty": -3.08}}, "dipole_e_Å": 0.74, "other_bonds_since_the_reactants": "Ni22–O74 and Ni22–N80 formed"}, {"state": "the leaving gas", "is": "a molecule of HCl", "lengths_Å": {"H73–Cl66": 1.28}, "stiff_vibrations_per_cm": [2971], "bonded_neighbours_Å": {"Cl66": "H73 1.28", "H73": "Cl66 1.28"}, "bader_charges_e": {"Cl66": -0.29, "H73": 0.29}, "homo_lumo_gap_eV": {"r²SCAN+rVV10": 7.77, "HSE06-D3(BJ)": 8.29}}]}, "structures": {"about": "Positions in Å of the reacting groups and the atoms that hold them, with the vacuum along +z. The minima and saddles are r²SCAN+rVV10's. The slab is periodic in its plane, so two bonded atoms may be printed a cell apart.", "the surface before the step": "Ni22 6.80 3.92 13.48; Ni23 9.66 1.99 13.48; Cl46 6.87 4.02 11.16; Cl48 9.73 2.09 11.16; Cl55 6.31 6.27 13.55; Cl57 9.17 4.35 13.55; Cl58 12.03 2.42 13.55; Cl61 10.27 -0.20 13.86; Cl65 4.54 3.66 13.86; Cl66 7.41 1.73 13.87", "the surface after the step": "Ni22 7.00 4.10 13.88; Ni23 9.71 2.15 13.59; Cl46 6.95 4.04 11.38; Cl48 9.73 2.12 11.27; Cl55 6.29 6.45 13.57; Cl57 9.39 4.49 13.58; Cl58 12.12 2.48 13.57; Cl61 10.32 -0.07 13.91; Cl65 4.63 3.69 13.91; O74 7.76 2.19 14.22; C75 7.38 1.54 15.30; C76 7.50 0.05 15.29; C77 6.91 2.15 16.44; C78 6.88 3.55 16.72; C79 6.64 3.95 18.14; N80 7.06 4.44 15.80; H81 7.55 -0.33 14.28; H82 8.42 -0.26 15.81; H83 6.66 -0.40 15.82; H84 6.63 1.49 17.25; H85 5.67 3.57 18.47; H86 7.39 3.52 18.80; H87 6.64 5.04 18.26; H88 7.05 5.40 16.13"}, "run_times": ["search for a molecule's low forms with the learned potential OrbMol-v2, 2 runs (2 to 16 atoms): 9 to 68 s each on 8 vCPUs (AMD EPYC, Intel Xeon).", "search for the step's paths with the learned potential PET-MAD and D3(BJ), 2 runs (88 atoms): 3,245 to 5,068 s each on 16 vCPUs (AMD EPYC).", "r²SCAN+rVV10 relaxation, with the learned potential PET-MAD choosing the steps, 18 runs (72 to 88 atoms): 124 to 1,915 s each on 16 vCPUs (AMD EPYC, AMD EPYC 9755, Intel Xeon, Intel Xeon 6975P-C).", "r²SCAN+rVV10 single point, with a search for lower electronic states, 18 runs (72 to 88 atoms): 85 to 1,202 s each on 16 vCPUs (AMD EPYC, AMD EPYC 9755, Intel Xeon, Intel Xeon 6975P-C).", "r²SCAN+rVV10 relaxation of a molecule in the DFT code, with the learned potential PET-MAD choosing the steps, 3 runs (2 to 16 atoms): 15 to 58 s each on 8 vCPUs (AMD EPYC, AMD EPYC 9755).", "r²SCAN+rVV10 single point of a molecule in the DFT code, with a search for lower electronic states, 5 runs (2 to 16 atoms): 13 to 67 s each on 8 vCPUs (AMD EPYC, AMD EPYC 9755).", "r²SCAN+rVV10 search for saddles and their ends in the DFT code, with the learned potential PET-MAD choosing the steps, 2 runs (88 atoms): 25,499 to 38,110 s each on 16 vCPUs (AMD EPYC, AMD EPYC 9755).", "search for the lowest product with the learned potential PET-MAD and D3(BJ) (88 atoms): 291 s on 16 vCPUs (AMD EPYC).", "rev-vdW-DF2 single point of a molecule in the DFT code, with a search for lower electronic states, 4 runs (2 to 16 atoms): 12 to 46 s each on 8 vCPUs (AMD EPYC).", "RPBE single point of a molecule in the DFT code, with a search for lower electronic states, 4 runs (2 to 16 atoms): 9 to 22 s each on 8 vCPUs (AMD EPYC, Intel Xeon).", "HSE06-D3(BJ) single point of a molecule in the DFT code, with a search for lower electronic states, 3 runs (2 to 16 atoms): 10 to 154 s each on 8 vCPUs (AMD EPYC, Intel Xeon).", "ωB97M-V single point of a molecule in the DFT code, with a search for lower electronic states, 3 runs (2 to 16 atoms): 28 to 369 s each on 8 vCPUs (AMD EPYC, Intel Xeon).", "rev-vdW-DF2 single point, with a search for lower electronic states, 6 runs (72 to 88 atoms): 80 to 218 s each on 16 vCPUs (AMD EPYC, AMD EPYC 9755, Intel Xeon, Intel Xeon 6975P-C).", "RPBE single point, with a search for lower electronic states, 6 runs (72 to 88 atoms): 45 to 144 s each on 16 vCPUs (AMD EPYC, AMD EPYC 9755, Intel Xeon).", "HSE06-D3(BJ) single point, with a search for lower electronic states, 5 runs (72 to 88 atoms): 20 to 30 s each on one H100.", "ωB97M-V single point, with a search for lower electronic states, 5 runs (72 to 88 atoms): 48 to 65 s each on one H100.", "r²SCAN+rVV10 force constants by finite differences in the DFT code, 4 runs (72 to 88 atoms): 1,322 to 3,090 s each on 16 vCPUs (AMD EPYC 9755, Intel Xeon 6975P-C).", "r²SCAN+rVV10 force constants by finite differences in the DFT code, 2 runs (2 to 16 atoms): 23 to 285 s each on 8 vCPUs (AMD EPYC).", "HSE06-D3(BJ) single point, with a search for lower electronic states (72 atoms): 25 s on one H200.", "ωB97M-V single point, with a search for lower electronic states (72 atoms): 49 s on one H200.", "search for low forms with the learned potential PET-MAD and D3(BJ), 2 runs (86 atoms): 1,212 to 1,410 s each on 16 vCPUs (AMD EPYC, Intel Xeon).", "anneals by molecular dynamics, and relaxations with a learned potential, and not DFT (86 atoms): 130 s on one shared H100.", "r²SCAN+rVV10 relaxation of a molecule in the DFT code, with the learned potential OrbMol-v2 choosing the steps, 2 runs (2 to 16 atoms): 13 to 30 s each on 16 vCPUs (AMD EPYC).", "HSE06-D3(BJ) single point of a molecule in the DFT code, with a search for lower electronic states (16 atoms): 19 s on one H200.", "ωB97M-V single point of a molecule in the DFT code, with a search for lower electronic states (16 atoms): 20 s on one H200."]}